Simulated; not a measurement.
{"formula": "Tl2YNpO8", "space_group": "Cmmm", "property": "orbital make-up of the electronic states", "method": {"name": "r²SCAN, with Löwdin's projections of the states", "program": "our DFT code", "known_error": "In our tests on 61 crystals, our DFT code and VASP agreed within 0.05 eV on a centre and 1 point on a share nine times in ten, but another choice of orbitals often changes a share by 10 to 60% of itself, and typically moves a centre by 0.1 eV, or by 0.3 for an early metal's d and 0.7 for a metal's p."}, "notes": ["Our DFT code projects the states on free atoms' orbitals, made orthogonal by Löwdin's method, and our own script averages over energy, so counts and shares are approximate.", "A shell's centre is the mean energy of the middle 80% of its filled states, over all its element's atoms, and its marks are the means around their 10% and 90% points. Its count includes its share of the bonds, so a formally empty shell has one too.", "What a shell has below the lowest energy that is counted, as in the 2s bands of N, O and F, is left out, so its count can be short.", "Energies are from the valence-band top, and states are counted down to −12 eV, or −17 for Tl 6s. A shell may have gaps between its marks, so its centre is a mean and needn't be a level. Weight in a distant band can pull a mark far out, and the centre too.", "In reality the 5f states of Np are much changed by spin–orbit coupling and by correlation, which are left out, so their figures are only a rough guide.", "The shares of the highest filled and the lowest empty state are means over any states that are degenerate with them. Those within 0.3 eV can differ, since a flatter band nearby can outweigh that state.", "The rest of the states lies in shells that aren't named, such as most elements' outer s, or in no orbital, as between the atoms. Most metals' empty p shells aren't projected on, so their neighbours' counts and shares take in part of that weight.", "The d shells of Y and Np are wide enough to take in part of the neighbours' states, so their weight in the filled states can be too high.", "These states are calculated without spin–orbit coupling, which would split Tl 6p.", "The remaining notes are on the crystal's structure and ground state.", "Where empty 5f levels set the gap, that in r²SCAN can be far narrower than a hybrid functional's, and we haven't tested it against measurement.", "With spin–orbit coupling a gap in r²SCAN is usually too narrow, so it needn't be nearer the real one than the gap without."], "values": {"filled_shells": {"Tl 6s": {"electrons_per_atom": 0.8, "centre_eV": -5.28, "lower_mark_eV": -7.7, "upper_mark_eV": -2.9}, "Tl 6p": {"electrons_per_atom": 0.7, "centre_eV": -3.08, "lower_mark_eV": -4.7, "upper_mark_eV": -1.4}, "Y 4d": {"electrons_per_atom": 1.1, "centre_eV": -2.65, "lower_mark_eV": -4.9, "upper_mark_eV": -0.9}, "Np 6d": {"electrons_per_atom": 1.7, "centre_eV": -3.75, "lower_mark_eV": -5.4, "upper_mark_eV": -2.5}, "Np 5f": {"electrons_per_atom": 3.5, "centre_eV": -2.51, "lower_mark_eV": -3.9, "upper_mark_eV": -1.1}, "O 2p": {"electrons_per_atom": 4.7, "centre_eV": -2.36, "lower_mark_eV": -4.7, "upper_mark_eV": -0.8}}, "shares_within_0.3_eV_of_the_valence_band_top_percent": {"O 2p": 87, "Np 5f": 2, "Y 4d": 1, "Tl 6p": 1, "the rest": 9}, "shares_within_0.3_eV_of_the_conduction_band_bottom_percent": {"Np 5f": 98, "O 2p": 2}, "shares_of_the_highest_filled_state_percent": {"O 2p": 87, "Np 5f": 2, "the rest": 11}, "shares_of_the_lowest_empty_state_percent": {"Np 5f": 99, "O 2p": 1}}, "structure": {"cell": {"a": 7.13, "b": 7.404, "c": 6.796}, "sites": [["Tl", "4k", 0, 0, 0.2468], ["Y", "2b", 0.5, 0, 0], ["Np", "2c", 0.5, 0, 0.5], ["O", "4g", 0.1948, 0, 0], ["O", "4h", 0.2024, 0, 0.5], ["O", "8n", 0, 0.3263, 0.2809]], "relaxed_in": "r²SCAN", "starting_structure": "a calculated one from the Alexandria database"}, "ground_state": {"method": "r²SCAN", "program": "our DFT code", "energy_above_hull_meV_per_atom": 76, "magnetic_order": "none"}, "run_times": {"this_property": ["Our DFT code, r²SCAN single point with density of states (12 atoms, 180 k-points, 968-point k-mesh for the density of states): 14 s on 16 vCPUs (Intel Xeon)."]}}